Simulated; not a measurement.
{"material": "amorphous Si₁O₁.₇₁N₀.₁₉ on Ge", "family": "amorphous insulators on silicon, germanium and other cubic channels", "design": {"channel": "Ge", "host": "Si", "guest": null, "share": 0.4, "nitrogen": 0.1}, "what": "one periodic stack of amorphous Si₁O₁.₇₁N₀.₁₉ and Ge(001), with two interfaces", "formula": "Ge88N12O98Si50", "method": "A stack is periodic, with two abrupt interfaces on Ge(001), and has no native oxide, interlayer, hydrogen or fixed charge. The insulator has just enough extra anions to take the electrons of the faces' cut bonds. The insulator was melted and quenched between the faces by the learned potential PET-MAD, with every mass set to 25 u, under restraints that keep the channel whole, its back bonds free of anions, the anions apart and the film unpolarised. Then r²SCAN relaxed it for up to about eight steps at one k-point, with the channel's inner planes held, and lined up the two sides by the potentials at their atoms. The insulator's edges are medians over 6 cells of the glass alone, which PET-MAD quenched and r²SCAN relaxed. They are from PBE0 with 1/ε∞ of exact exchange, in one snapshot of PET-MAD's zero-point and 300 K vibrations. The channel's edges are HSE06's at r²SCAN's lattice, with the valence edge raised as spin–orbit coupling raises r²SCAN's. The code is our DFT code, but for the channel's lattice and spin–orbit shift and the glass's ε∞, which are VASP's.", "check_against_measurements": {"summary": "This method failed its check, against internal photoemission from one group on 12 channels and photoemission from seven groups on silicon. Between channels, a change in the insulator's conduction edge over the channel's valence edge was 0.68 eV off (root mean square), where 0.5 was allowed and predicting no change gives 0.70. A change of insulator was 0.69 eV off for electrons, against 0.64, and 0.87 for holes, against 0.92. Without silica, both were about twice as far off as predicting no change. Against internal photoemission, the conduction edges of insulators other than silica lay 0.5 eV too low on silicon, on average, and 0.5 eV too high on germanium. Barriers for holes were 0.7 eV too high on average, and Al₂O₃'s and HfO₂'s on silicon 0.9 to 2.3 eV too high. Nine of the alloy channels weren't compared, SiGe among them. The channel's gap, which the barrier for electrons subtracts, is unchecked, as are the density, the permittivity and the bonds.", "properties": {}}, "caveats": ["The potential feels no long-range field, and it sets where the ions near the interface end up, and so the interface's dipole. Melting eight pairs again in r²SCAN moved their mean barriers by up to 0.7 eV, and the standard errors leave that out.", "A stack has a gap if r²SCAN gives it over 0.3 eV at its one k-point. The others are averaged in, and the mean is unsound if they are the majority.", "By our own rule, a cell is partly crystallised if its cations' strongest Bragg peak is over half a perfect crystal's. Glassy ones have 0.15 to 0.4 of it, and some lie between.", "The hybrid's gaps of these glasses can miss those of real films by about 2 eV either way. Silica's is 9.9 eV against a measured 8.9 (Afanas'ev and Stesmans, 2000)."], "this_stack": {"electron_barrier_ev": 3.581, "hole_barrier_ev": 4.348, "r2scan_gap_at_one_k_point_ev": 0.732}, "mean_of_all_stacks": {"electron_barrier_ev": null, "hole_barrier_ev": null, "percent_with_a_gap": 40.0}, "partly_crystallised": false, "strongest_bragg_peak_of_the_cations": 0.189, "mean_atom_of_the_channel_faces": {"bonds_to_insulator_anions": 2.0, "bonds_to_insulator_cations": 0.125, "bonds_along_the_face": 0.0, "share_with_under_four_bonds": 0.062}, "largest_force_left_ev_angstrom": 0.102, "quench_ps": 13.8, "structure_from_learned_potential": {"lattice_angstrom": [[11.361, 0.0, 0.0], [0.0, 11.361, 0.0], [0.0, 0.0, 34.077]], "sites_fractional": [["Ge", 0.0163, 0.0068, 0.4153], ["Ge", 0.2205, 0.231, 0.4106], ["Ge", 0.9463, 0.4874, 0.4252], ["Ge", 0.2315, 0.7496, 0.4262], ["Ge", 0.5445, 0.0495, 0.417], ["Ge", 0.7601, 0.2651, 0.407], ["Ge", 0.5101, 0.5086, 0.4135], ["Ge", 0.7167, 0.7192, 0.4103], ["Ge", 0.1063, 0.3871, 0.3795], ["Ge", 0.3807, 0.1308, 0.3754], ["Ge", 0.1136, 0.8579, 0.3749], ["Ge", 0.3666, 0.6346, 0.3803], ["Ge", 0.6211, 0.3795, 0.3697], ["Ge", 0.8829, 0.1268, 0.3731], ["Ge", 0.6207, 0.8816, 0.3769], ["Ge", 0.8637, 0.6142, 0.3727], ["Ge", 0.0042, 0.2553, 0.3329], ["Ge", 0.2505, 0.9936, 0.3359], ["Ge", 0.9921, 0.7402, 0.3329], ["Ge", 0.2457, 0.5038, 0.3373], ["Ge", 0.4986, 0.2498, 0.3317], ["Ge", 0.7519, 0.9989, 0.3343], ["Ge", 0.4949, 0.7528, 0.3355], ["Ge", 0.7471, 0.4971, 0.3299], ["Ge", 0.125, 0.125, 0.2917], ["Ge", 0.375, 0.375, 0.2917], ["Ge", 0.125, 0.625, 0.2917], ["Ge", 0.375, 0.875, 0.2917], ["Ge", 0.625, 0.125, 0.2917], ["Ge", 0.875, 0.375, 0.2917], ["Ge", 0.625, 0.625, 0.2917], ["Ge", 0.875, 0.875, 0.2917], ["Ge", 0.0, 0.0, 0.25], ["Ge", 0.25, 0.25, 0.25], ["Ge", 0.0, 0.5, 0.25], ["Ge", 0.25, 0.75, 0.25], ["Ge", 0.5, 0.0, 0.25], ["Ge", 0.75, 0.25, 0.25], ["Ge", 0.5, 0.5, 0.25], ["Ge", 0.75, 0.75, 0.25], ["Ge", 0.125, 0.375, 0.2084], ["Ge", 0.375, 0.125, 0.2084], ["Ge", 0.125, 0.875, 0.2084], ["Ge", 0.375, 0.625, 0.2084], ["Ge", 0.625, 0.375, 0.2084], ["Ge", 0.875, 0.125, 0.2084], ["Ge", 0.625, 0.875, 0.2084], ["Ge", 0.875, 0.625, 0.2084], ["Ge", 0.0, 0.25, 0.1667], ["Ge", 0.25, 0.0, 0.1667], ["Ge", 0.0, 0.75, 0.1667], ["Ge", 0.25, 0.5, 0.1667], ["Ge", 0.5, 0.25, 0.1667], ["Ge", 0.75, 0.0, 0.1667], ["Ge", 0.5, 0.75, 0.1667], ["Ge", 0.75, 0.5, 0.1667], ["Ge", 0.125, 0.125, 0.125], ["Ge", 0.375, 0.375, 0.125], ["Ge", 0.125, 0.625, 0.125], ["Ge", 0.375, 0.875, 0.125], ["Ge", 0.625, 0.125, 0.125], ["Ge", 0.875, 0.375, 0.125], ["Ge", 0.625, 0.625, 0.125], ["Ge", 0.875, 0.875, 0.125], ["Ge", 0.0062, 0.9933, 0.0832], ["Ge", 0.2413, 0.2615, 0.087], ["Ge", 0.9992, 0.4961, 0.0871], ["Ge", 0.2638, 0.7448, 0.0825], ["Ge", 0.4827, 0.0118, 0.0782], ["Ge", 0.7548, 0.2442, 0.0769], ["Ge", 0.5082, 0.4947, 0.0817], ["Ge", 0.7437, 0.7569, 0.0824], ["Ge", 0.1141, 0.3736, 0.0448], ["Ge", 0.3347, 0.1557, 0.0349], ["Ge", 0.1314, 0.8625, 0.0426], ["Ge", 0.3962, 0.6266, 0.039], ["Ge", 0.6133, 0.3719, 0.032], ["Ge", 0.9007, 0.1162, 0.0369], ["Ge", 0.6214, 0.8885, 0.0382], ["Ge", 0.8718, 0.6134, 0.0482], ["Ge", 0.0599, 0.2225, 0.9933], ["Ge", 0.1994, 0.9785, 0.9858], ["Ge", 0.0251, 0.7043, 0.0103], ["Ge", 0.2409, 0.509, 0.0095], ["Ge", 0.43, 0.3051, 0.9903], ["Ge", 0.7588, 0.9995, 0.9958], ["Ge", 0.551, 0.7305, 0.9914], ["Ge", 0.751, 0.5157, 0.9974], ["O", 0.594, 0.5303, 0.7506], ["O", 0.3149, 0.4704, 0.7425], ["O", 0.5365, 0.4733, 0.5222], ["Si", 0.8302, 0.3423, 0.5788], ["O", 0.523, 0.0437, 0.4698], ["O", 0.2513, 0.9001, 0.8937], ["O", 0.1919, 0.6292, 0.4584], ["Si", 0.0999, 0.5937, 0.4941], ["O", 0.1221, 0.6785, 0.6694], ["Si", 0.333, 0.4633, 0.9242], ["O", 0.0826, 0.4493, 0.653], ["O", 0.2942, 0.3731, 0.6671], ["O", 0.7762, 0.1235, 0.7723], ["O", 0.0722, 0.6218, 0.5987], ["Si", 0.8432, 0.7539, 0.7808], ["Si", 0.8018, 0.4055, 0.912], ["O", 0.6138, 0.0334, 0.8344], ["O", 0.6667, 0.3972, 0.9003], ["Si", 0.2189, 0.3613, 0.8455], ["O", 0.8447, 0.975, 0.5595], ["O", 0.6029, 0.6904, 0.8055], ["Si", 0.0179, 0.4854, 0.8754], ["O", 0.0198, 0.6172, 0.8553], ["Si", 0.2447, 0.9728, 0.7287], ["Si", 0.6795, 0.7059, 0.6015], ["O", 0.4537, 0.2427, 0.943], ["O", 0.3255, 0.1183, 0.8963], ["O", 0.7843, 0.9852, 0.6625], ["Si", 0.6217, 0.9793, 0.8778], ["O", 0.9064, 0.5872, 0.6557], ["N", 0.9627, 0.5832, 0.4713], ["O", 0.7671, 0.8881, 0.955], ["N", 0.867, 0.4842, 0.876], ["O", 0.9672, 0.3582, 0.5648], ["Si", 0.1404, 0.0798, 0.6501], ["O", 0.4977, 0.4055, 0.6972], ["O", 0.2012, 0.0451, 0.6908], ["O", 0.1037, 0.7415, 0.9171], ["Si", 0.6689, 0.1816, 0.7483], ["Si", 0.2595, 0.1122, 0.8093], ["O", 0.5379, 0.4972, 0.8415], ["O", 0.1822, 0.6464, 0.7692], ["Si", 0.1096, 0.7347, 0.5715], ["Si", 0.1168, 0.8794, 0.9088], ["O", 0.4959, 0.2806, 0.8701], ["O", 0.5888, 0.2685, 0.495], ["O", 0.2034, 0.0069, 0.615], ["O", 0.2699, 0.8804, 0.4545], ["Si", 0.3654, 0.4653, 0.6967], ["Si", 0.1057, 0.3717, 0.5528], ["O", 0.729, 0.459, 0.6906], ["O", 0.7087, 0.665, 0.9722], ["N", 0.4857, 0.9457, 0.8978], ["Si", 0.5009, 0.878, 0.7366], ["O", 0.236, 0.7929, 0.5813], ["Si", 0.2543, 0.2294, 0.5001], ["O", 0.6123, 0.9315, 0.7132], ["O", 0.0227, 0.9157, 0.8749], ["N", 0.9382, 0.0101, 0.7287], ["Si", 0.7477, 0.0782, 0.5563], ["O", 0.973, 0.738, 0.7614], ["O", 0.2558, 0.085, 0.4943], ["Si", 0.11, 0.7688, 0.7689], ["Si", 0.2879, 0.8934, 0.6105], ["N", 0.1574, 0.0869, 0.4214], ["O", 0.2368, 0.0648, 0.7648], ["O", 0.7442, 0.4203, 0.5512], ["Si", 0.5498, 0.9492, 0.6051], ["O", 0.1659, 0.0534, 0.838], ["Si", 0.6179, 0.6654, 0.7591], ["Si", 0.7854, 0.5108, 0.6512], ["Si", 0.6552, 0.0226, 0.6807], ["O", 0.2473, 0.2517, 0.8169], ["N", 0.6704, 0.1519, 0.4314], ["O", 0.0499, 0.956, 0.4659], ["O", 0.7191, 0.0698, 0.8954], ["O", 0.0021, 0.0374, 0.6499], ["O", 0.8043, 0.8906, 0.7831], ["O", 0.3786, 0.9292, 0.7197], ["O", 0.8314, 0.6948, 0.8243], ["O", 0.6092, 0.6202, 0.4297], ["O", 0.0782, 0.3753, 0.854], ["Si", 0.4856, 0.366, 0.4962], ["O", 0.8731, 0.7616, 0.5221], ["Si", 0.628, 0.1408, 0.4798], ["O", 0.0938, 0.9605, 0.9473], ["O", 0.8376, 0.2634, 0.9133], ["O", 0.3742, 0.2951, 0.5149], ["O", 0.7998, 0.759, 0.4519], ["O", 0.1405, 0.2192, 0.6419], ["O", 0.2331, 0.2925, 0.458], ["Si", 0.9087, 0.0102, 0.6835], ["O", 0.1697, 0.8507, 0.7342], ["O", 0.3375, 0.9721, 0.9603], ["O", 0.2981, 0.8242, 0.6525], ["Si", 0.8771, 0.6371, 0.8647], ["N", 0.3215, 0.4184, 0.9724], ["O", 0.1147, 0.8472, 0.8083], ["O", 0.5625, 0.0241, 0.6452], ["N", 0.1395, 0.6156, 0.985], ["O", 0.3921, 0.6281, 0.7979], ["O", 0.7912, 0.2027, 0.5758], ["O", 0.673, 0.1481, 0.7015], ["O", 0.6905, 0.6058, 0.6346], ["O", 0.6245, 0.0241, 0.5731], ["O", 0.3914, 0.0757, 0.8207], ["Si", 0.2839, 0.5516, 0.7806], ["O", 0.6357, 0.636, 0.5628], ["O", 0.1481, 0.2527, 0.5305], ["Si", 0.5427, 0.4144, 0.8797], ["Si", 0.3888, 0.2432, 0.9003], ["Si", 0.8811, 0.8384, 0.5622], ["Si", 0.19, 0.9997, 0.4627], ["Si", 0.182, 0.3558, 0.6387], ["O", 0.4585, 0.4193, 0.4526], ["O", 0.4669, 0.7088, 0.8678], ["Si", 0.6639, 0.5262, 0.5343], ["O", 0.7283, 0.0967, 0.5095], ["O", 0.7541, 0.6941, 0.7495], ["O", 0.668, 0.3218, 0.7476], ["N", 0.3585, 0.6001, 0.6774], ["O", 0.5086, 0.7449, 0.9418], ["Si", 0.5265, 0.799, 0.8985], ["O", 0.5918, 0.8138, 0.6111], ["O", 0.1097, 0.6982, 0.5259], ["Si", 0.3504, 0.9862, 0.9127], ["O", 0.471, 0.4816, 0.9142], ["O", 0.7378, 0.5813, 0.498], ["O", 0.4121, 0.9402, 0.5938], ["O", 0.2478, 0.474, 0.8184], ["Si", 0.141, 0.6177, 0.9353], ["O", 0.9365, 0.741, 0.9693], ["O", 0.8129, 0.3989, 0.6222], ["O", 0.5471, 0.1356, 0.7677], ["O", 0.0669, 0.5038, 0.9197], ["O", 0.1264, 0.4745, 0.5195], ["Si", 0.8697, 0.0143, 0.772], ["O", 0.9606, 0.0304, 0.8085], ["O", 0.2728, 0.5906, 0.9191], ["Si", 0.6212, 0.4273, 0.7201], ["O", 0.8469, 0.367, 0.4367], ["Si", 0.7576, 0.1573, 0.9291], ["O", 0.1904, 0.3844, 0.5914], ["Si", 0.062, 0.9603, 0.8316], ["Si", 0.8117, 0.7538, 0.9486], ["Si", 0.8433, 0.671, 0.4869], ["O", 0.8058, 0.767, 0.5943], ["Si", 0.4973, 0.6302, 0.8296], ["O", 0.6574, 0.8391, 0.8812], ["Si", 0.2632, 0.6983, 0.6702], ["N", 0.1968, 0.1274, 0.0046], ["O", 0.0155, 0.8392, 0.577], ["Si", 0.0438, 0.5831, 0.6444], ["N", 0.2883, 0.3554, 0.891], ["O", 0.5046, 0.9122, 0.7822], ["Si", 0.5146, 0.0413, 0.8014], ["N", 0.7145, 0.1363, 0.9734], ["O", 0.8316, 0.7069, 0.9037], ["O", 0.5228, 0.7387, 0.7333], ["O", 0.8239, 0.4576, 0.9557]]}, "structure_after_r2scan": {"lattice_angstrom": [[11.361, 0.0, 0.0], [0.0, 11.361, 0.0], [0.0, 0.0, 34.077]], "sites_fractional": [["Ge", 0.0197, 0.01, 0.4149], ["Ge", 0.2231, 0.2324, 0.4108], ["Ge", 0.9487, 0.4852, 0.4248], ["Ge", 0.2337, 0.7508, 0.4257], ["Ge", 0.5461, 0.0511, 0.4168], ["Ge", 0.7618, 0.2661, 0.4075], ["Ge", 0.5119, 0.5113, 0.4135], ["Ge", 0.7163, 0.7199, 0.4108], ["Ge", 0.1089, 0.3857, 0.3794], ["Ge", 0.3835, 0.134, 0.376], ["Ge", 0.1114, 0.8572, 0.3753], ["Ge", 0.368, 0.6351, 0.3803], ["Ge", 0.6222, 0.3804, 0.3705], ["Ge", 0.8831, 0.1288, 0.3731], ["Ge", 0.622, 0.883, 0.3775], ["Ge", 0.8627, 0.6144, 0.3734], ["Ge", 0.0047, 0.2556, 0.3325], ["Ge", 0.251, 0.9939, 0.3364], ["Ge", 0.9916, 0.7395, 0.3325], ["Ge", 0.2463, 0.5045, 0.3368], ["Ge", 0.5005, 0.2507, 0.3313], ["Ge", 0.7525, 0.9997, 0.3341], ["Ge", 0.4968, 0.7532, 0.3352], ["Ge", 0.7474, 0.4972, 0.3297], ["Ge", 0.125, 0.125, 0.2917], ["Ge", 0.375, 0.375, 0.2917], ["Ge", 0.125, 0.625, 0.2917], ["Ge", 0.375, 0.875, 0.2917], ["Ge", 0.625, 0.125, 0.2917], ["Ge", 0.875, 0.375, 0.2917], ["Ge", 0.625, 0.625, 0.2917], ["Ge", 0.875, 0.875, 0.2917], ["Ge", 0.0, 0.0, 0.25], ["Ge", 0.25, 0.25, 0.25], ["Ge", 0.0, 0.5, 0.25], ["Ge", 0.25, 0.75, 0.25], ["Ge", 0.5, 0.0, 0.25], ["Ge", 0.75, 0.25, 0.25], ["Ge", 0.5, 0.5, 0.25], ["Ge", 0.75, 0.75, 0.25], ["Ge", 0.125, 0.375, 0.2084], ["Ge", 0.375, 0.125, 0.2084], ["Ge", 0.125, 0.875, 0.2084], ["Ge", 0.375, 0.625, 0.2084], ["Ge", 0.625, 0.375, 0.2084], ["Ge", 0.875, 0.125, 0.2084], ["Ge", 0.625, 0.875, 0.2084], ["Ge", 0.875, 0.625, 0.2084], ["Ge", 0.0, 0.25, 0.1667], ["Ge", 0.25, 0.0, 0.1667], ["Ge", 0.0, 0.75, 0.1667], ["Ge", 0.25, 0.5, 0.1667], ["Ge", 0.5, 0.25, 0.1667], ["Ge", 0.75, 0.0, 0.1667], ["Ge", 0.5, 0.75, 0.1667], ["Ge", 0.75, 0.5, 0.1667], ["Ge", 0.125, 0.125, 0.125], ["Ge", 0.375, 0.375, 0.125], ["Ge", 0.125, 0.625, 0.125], ["Ge", 0.375, 0.875, 0.125], ["Ge", 0.625, 0.125, 0.125], ["Ge", 0.875, 0.375, 0.125], ["Ge", 0.625, 0.625, 0.125], ["Ge", 0.875, 0.875, 0.125], ["Ge", 0.0052, 0.9967, 0.083], ["Ge", 0.242, 0.2607, 0.0875], ["Ge", 0.9992, 0.4952, 0.0873], ["Ge", 0.2651, 0.7453, 0.0831], ["Ge", 0.4839, 0.0091, 0.0789], ["Ge", 0.7557, 0.2437, 0.0773], ["Ge", 0.5089, 0.4956, 0.0825], ["Ge", 0.7438, 0.7563, 0.0826], ["Ge", 0.112, 0.3693, 0.0455], ["Ge", 0.3422, 0.1539, 0.0374], ["Ge", 0.135, 0.8661, 0.0436], ["Ge", 0.3986, 0.627, 0.0399], ["Ge", 0.6163, 0.3747, 0.0326], ["Ge", 0.9081, 0.1294, 0.0367], ["Ge", 0.6275, 0.8941, 0.0382], ["Ge", 0.8733, 0.6145, 0.0483], ["Ge", 0.0716, 0.223, 0.9917], ["Ge", 0.2084, 0.9795, 0.9876], ["Ge", 0.0288, 0.7069, 0.0126], ["Ge", 0.2436, 0.5064, 0.0129], ["Ge", 0.4344, 0.3021, 0.9935], ["Ge", 0.7651, 0.008, 0.9968], ["Ge", 0.5542, 0.7388, 0.9921], ["Ge", 0.7514, 0.5203, 0.9975], ["O", 0.6023, 0.5276, 0.7514], ["O", 0.3203, 0.4735, 0.742], ["O", 0.5405, 0.4719, 0.5221], ["Si", 0.8356, 0.3413, 0.5783], ["O", 0.5238, 0.0445, 0.4698], ["O", 0.2617, 0.8999, 0.8963], ["O", 0.1991, 0.6286, 0.4582], ["Si", 0.1057, 0.5928, 0.4931], ["O", 0.1271, 0.677, 0.6698], ["Si", 0.3387, 0.4608, 0.928], ["O", 0.0884, 0.4495, 0.6531], ["O", 0.3006, 0.3769, 0.6665], ["O", 0.7917, 0.1314, 0.7735], ["O", 0.0803, 0.6229, 0.5986], ["Si", 0.8481, 0.7618, 0.7825], ["Si", 0.7931, 0.4214, 0.9082], ["O", 0.6231, 0.0287, 0.8351], ["O", 0.6709, 0.4525, 0.8879], ["Si", 0.2285, 0.3645, 0.8463], ["O", 0.8503, 0.9737, 0.5586], ["O", 0.6016, 0.6787, 0.8085], ["Si", 0.0299, 0.4938, 0.8774], ["O", 0.0331, 0.6275, 0.8583], ["Si", 0.2536, 0.9738, 0.7289], ["Si", 0.6849, 0.7043, 0.6003], ["O", 0.4596, 0.24, 0.9463], ["O", 0.3355, 0.1193, 0.8984], ["O", 0.7957, 0.9734, 0.6656], ["Si", 0.6287, 0.9734, 0.8782], ["O", 0.9123, 0.5866, 0.6553], ["N", 0.9687, 0.5825, 0.4708], ["O", 0.7699, 0.8928, 0.9569], ["N", 0.8814, 0.494, 0.8771], ["O", 0.9726, 0.3596, 0.565], ["Si", 0.1484, 0.0816, 0.6505], ["O", 0.5032, 0.4077, 0.6974], ["O", 0.21, 0.0472, 0.6913], ["O", 0.1137, 0.7444, 0.9216], ["Si", 0.6826, 0.1811, 0.7482], ["Si", 0.2707, 0.1133, 0.81], ["O", 0.4943, 0.496, 0.8418], ["O", 0.1758, 0.6423, 0.7678], ["Si", 0.1158, 0.735, 0.5705], ["Si", 0.1269, 0.8805, 0.9107], ["O", 0.5135, 0.2819, 0.8752], ["O", 0.5911, 0.2676, 0.4953], ["O", 0.2101, 0.0095, 0.6152], ["O", 0.2726, 0.8795, 0.4547], ["Si", 0.3714, 0.4685, 0.6961], ["Si", 0.1109, 0.3719, 0.5523], ["O", 0.7355, 0.4609, 0.6903], ["O", 0.7112, 0.6725, 0.9747], ["N", 0.4941, 0.9453, 0.8997], ["Si", 0.5065, 0.8758, 0.7378], ["O", 0.2417, 0.7948, 0.5809], ["Si", 0.2566, 0.2291, 0.4997], ["O", 0.6208, 0.9281, 0.7158], ["O", 0.035, 0.9146, 0.8762], ["N", 0.9515, 0.013, 0.7305], ["Si", 0.7533, 0.0773, 0.5559], ["O", 0.9752, 0.7474, 0.7614], ["O", 0.2595, 0.0853, 0.4937], ["Si", 0.1137, 0.7702, 0.7687], ["Si", 0.293, 0.895, 0.61], ["N", 0.1631, 0.0863, 0.4206], ["O", 0.25, 0.0649, 0.7656], ["O", 0.7477, 0.4197, 0.552], ["Si", 0.5573, 0.9469, 0.606], ["O", 0.1814, 0.047, 0.8386], ["Si", 0.622, 0.6619, 0.7618], ["Si", 0.7914, 0.5098, 0.6501], ["Si", 0.6663, 0.0148, 0.6823], ["O", 0.25, 0.2513, 0.8186], ["N", 0.6736, 0.1511, 0.4318], ["O", 0.0532, 0.959, 0.4657], ["O", 0.7247, 0.0616, 0.8975], ["O", 0.0106, 0.0383, 0.6516], ["O", 0.8089, 0.8984, 0.7842], ["O", 0.3865, 0.9277, 0.7196], ["O", 0.8425, 0.7061, 0.8267], ["O", 0.6099, 0.6217, 0.4312], ["O", 0.0896, 0.3826, 0.8566], ["Si", 0.4884, 0.3655, 0.4956], ["O", 0.879, 0.7576, 0.522], ["Si", 0.6296, 0.1401, 0.4795], ["O", 0.103, 0.9632, 0.9489], ["O", 0.8026, 0.2766, 0.9087], ["O", 0.3763, 0.2957, 0.5145], ["O", 0.8022, 0.7574, 0.4523], ["O", 0.1479, 0.221, 0.6429], ["O", 0.2292, 0.2939, 0.4585], ["Si", 0.9194, 0.0079, 0.6855], ["O", 0.1778, 0.8527, 0.7353], ["O", 0.348, 0.9706, 0.9626], ["O", 0.2988, 0.8264, 0.6523], ["Si", 0.8891, 0.6459, 0.8665], ["N", 0.3234, 0.4132, 0.9758], ["O", 0.1229, 0.843, 0.8093], ["O", 0.5732, 0.0168, 0.6471], ["N", 0.1433, 0.6155, 0.9885], ["O", 0.3825, 0.6434, 0.7966], ["O", 0.7981, 0.2013, 0.5759], ["O", 0.6882, 0.1414, 0.7022], ["O", 0.6967, 0.6044, 0.6337], ["O", 0.6326, 0.0234, 0.5748], ["O", 0.405, 0.0865, 0.8216], ["Si", 0.2831, 0.5544, 0.7795], ["O", 0.6413, 0.6351, 0.5618], ["O", 0.1526, 0.251, 0.5313], ["Si", 0.5372, 0.4244, 0.8798], ["Si", 0.3999, 0.2436, 0.9028], ["Si", 0.8865, 0.837, 0.5613], ["Si", 0.1937, 0.0002, 0.4618], ["Si", 0.1883, 0.3575, 0.6382], ["O", 0.4608, 0.4193, 0.4525], ["O", 0.4608, 0.7125, 0.8685], ["Si", 0.6686, 0.5243, 0.5333], ["O", 0.7288, 0.0959, 0.5098], ["O", 0.7571, 0.6962, 0.7535], ["O", 0.6751, 0.3208, 0.7463], ["N", 0.3665, 0.6043, 0.6777], ["O", 0.5119, 0.742, 0.9424], ["Si", 0.5285, 0.7971, 0.899], ["O", 0.596, 0.8104, 0.6112], ["O", 0.1159, 0.6968, 0.5254], ["Si", 0.36, 0.9872, 0.9149], ["O", 0.4785, 0.4763, 0.9197], ["O", 0.7448, 0.5772, 0.4975], ["O", 0.419, 0.9422, 0.5953], ["O", 0.2535, 0.4746, 0.8175], ["Si", 0.1497, 0.6194, 0.939], ["O", 0.9398, 0.7465, 0.9721], ["O", 0.8196, 0.3959, 0.6224], ["O", 0.5627, 0.1323, 0.7681], ["O", 0.0759, 0.5074, 0.9223], ["O", 0.1322, 0.4744, 0.5193], ["Si", 0.8813, 0.0188, 0.7733], ["O", 0.972, 0.0291, 0.8103], ["O", 0.282, 0.5899, 0.9239], ["Si", 0.6278, 0.4277, 0.7194], ["O", 0.8486, 0.3667, 0.4375], ["Si", 0.7459, 0.1629, 0.9286], ["O", 0.1955, 0.3856, 0.5911], ["Si", 0.0741, 0.9575, 0.8326], ["Si", 0.8168, 0.7602, 0.9504], ["Si", 0.8489, 0.6686, 0.4862], ["O", 0.8105, 0.7675, 0.5939], ["Si", 0.4832, 0.6338, 0.8296], ["O", 0.6601, 0.8321, 0.8813], ["Si", 0.2682, 0.6987, 0.6692], ["N", 0.207, 0.1289, 0.0055], ["O", 0.0204, 0.8377, 0.577], ["Si", 0.0495, 0.583, 0.6437], ["N", 0.3006, 0.3568, 0.8919], ["O", 0.5055, 0.9125, 0.7835], ["Si", 0.5246, 0.0415, 0.802], ["N", 0.7183, 0.1446, 0.9743], ["O", 0.841, 0.7134, 0.9059], ["O", 0.5276, 0.7364, 0.7362], ["O", 0.8097, 0.4614, 0.9537]]}, "definitions": "The barrier for holes is the channel's valence edge less the insulator's, and that for electrons is the insulator's conduction edge less the channel's. By our own rule, the glass's valence edge passes over one filled level for every 20 anions, which in oxides usually puts it 0.2 to 0.7 eV under the highest, and with nitrogen can put it further. Its conduction edge passes over up to as many empty levels that are spread over fewer than ten atoms.", "notes_on_the_results": {"why_null": "Most of this design's stacks have no gap, so charge can cross their interfaces and pin the line-up. The mean barriers are left null, as are those of each stack with no gap."}, "run_times": ["r²SCAN and HSE06 on the channel's crystal in our DFT code (8 atoms): 44 s on 16 vCPUs (Intel Xeon).", "melt, quench and vibrations of the glass with PET-MAD, 6 runs (119 atoms): 1,652 to 2,579 s each on 4 vCPUs (AMD EPYC).", "r²SCAN relaxation of the glass in our DFT code, 6 runs (119 atoms): 101 to 241 s each on 16 vCPUs (AMD EPYC, Intel Xeon).", "levels of the glass in our DFT code, once with HSE06 and twice with dielectric-dependent PBE0, 6 runs (119 atoms): 208 to 285 s each on 16 vCPUs (AMD EPYC).", "melt and quench of the insulator on the channel with PET-MAD, 10 runs (248 atoms): 564 to 1,825 s each on 16 vCPUs (AMD EPYC, Intel Xeon).", "r²SCAN relaxation of the stack in our DFT code, 10 runs (248 atoms): 279 to 970 s each on 16 vCPUs (AMD EPYC, Intel Xeon)."]}